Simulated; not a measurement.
{"formula": "SrLa3Ge8", "space_group": "P-4m2", "property": "Bader charges", "method": {"name": "r²SCAN, with Bader's analysis of the density", "program": "our DFT code", "known_error": "In our tests on over 100 crystals, our DFT code's and VASP's mean charges of an element differed by 0.01 e in the median, and by about 0.3 e at most, in perchlorates, where our DFT code's match a calculation with all the electrons."}, "notes": ["A Bader charge is not an oxidation state: in a salt it's usually smaller, and in an alloy it also counts how the atoms share the space.", "Our own script averages the atoms' charges, and gives any maximum of the density on a bond between two like atoms of a non-metal or metalloid to those atoms.", "Electrons between the atoms, as in an electride, count as an atom's unless the density has a maximum there."], "structure": {"cell": {"a": 4.425, "c": 14.985}, "sites": [["Sr", "1a", 0, 0, 0], ["La", "1c", 0.5, 0.5, 0.5], ["La", "2g", 0, 0.5, 0.2516], ["Ge", "2e", 0, 0, 0.4173], ["Ge", "2f", 0.5, 0.5, 0.0857], ["Ge", "2g", 0, 0.5, 0.6643], ["Ge", "2g", 0, 0.5, 0.8287]], "relaxed_in": "r²SCAN", "starting_structure": "a calculated one, made by putting other elements into a structure from the Materials Project or the Crystallography Open Database and relaxing it with the learned potential PET-OMat"}, "values": {"mean_charges_e": {"Sr": 1.38, "La": 1.49, "Ge": -0.73}, "mean_basin_volumes_Å3": {"Sr": 19.6, "La": 23.9, "Ge": 25.2}}, "ground_state": {"method": "r²SCAN", "program": "our DFT code", "energy_above_hull_meV_per_atom": 26, "magnetic_order": "none"}, "run_times": {"this_property": ["Our DFT code, r²SCAN single point with Bader charges (12 atoms, 288 k-points): 58 s on 4 vCPUs (AMD EPYC)."]}}